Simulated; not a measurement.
{"property": "hyperfine couplings of a paramagnetic defect, as ESR and ENDOR would see them", "host": "wurtzite AlN", "formula": "AlN", "defect": "Hf on a site of Al", "symbol": "Hf_Al", "charge": 0, "spin_S": "1/2", "method": "Every coupling is calculated by DFT, and not measured, in the plane-wave PAW program VASP 6.6.1 (a patched build), with the tensors as in Szász, Hornos, Marsman and Gali (Phys. Rev. B 88, 075202). Each is under its method's name: the screened hybrid HSE06; DD-PBE0, an unscreened hybrid with a share of 1/ε∞ = 0.236 of exact exchange (with ε∞ from r²SCAN in our DFT code); the meta-GGA r²SCAN; or the GGA PBEsol. With less exact exchange a trapped carrier tends to spread further. The cell has 160 sites, on r²SCAN's lattice from our DFT code, with the Γ point alone, a cutoff of 400 eV and the PAW files Al_GW, Hf_sv and N. The starting structure and the spin came from an earlier search over sites, shapes and spins, in r²SCAN and HSE06 in our DFT code. HSE06 relaxed it at that spin, aiming at forces under 0.05 eV/Å. Each method was then made self-consistent at that one structure and spin, from HSE06's orbitals. To show the one k-point's error, which is probably smaller in the hybrids, PBEsol was also run on a 2×2×2 Monkhorst–Pack mesh. The contact term includes VASP's perturbative term for the core's polarisation at N, which VASP finds with a GGA's potential in every method. It leaves out the frozen core's polarisation at Al and Hf. No quadrupole coupling is given for Hf, as the field gradient there depends too much on the PAW file or on spin–orbit coupling. The calculation is scalar-relativistic, with no spin–orbit coupling, and so has no g shift and no orbital term. It has no vibrations either. Nuclear spins, moments and abundances are from EasySpin's table, after Stone (IAEA INDC(NDS)-0658 and 0650).", "lab_check": "Couplings of a host's own d metal, or of a guest like it, with spin in its d shell are hardly checked, and may be as poor as those of other transition metals. For transition-metal guests' own nuclei, the method missed its check against 28 measured couplings: HSE06's median error in a coupling's size was 39%, with 8 within 30%. DD-PBE0's was 39%, r²SCAN's 51% and PBEsol's 48%. Even the 16 d³ and d⁵ ions of V to Fe, which have little orbital moment, were all too small in size in HSE06, by 30 to 57%. The 5 d⁷ and d⁸ ions of Co, Ni and Cu, whose orbital term is left out, were all too large, by 15 to 216%. For nuclei other than transition-metal guests' own, the method passed its check against 73 measured couplings of 45 centres: HSE06's median error in a coupling's size was 7%, with 65 within 30%. DD-PBE0's was 7%, r²SCAN's 10% and PBEsol's 19%. HSE06's median error in 16 measured quadrupole couplings' sizes was 8%, and 58 of 71 centres had the point group of their source's model. Signs weren't checked, and many of the measured values were read from abstracts or from others' tables. Another 8 measured centres have no finished calculation.", "known_error": "In tests in HSE06 on a few centres, the largest coupling of the atom with the most spin changed by up to 7% in a cell twice as large (5 centres, in SiC, AlN, Si₃N₄ and HfO₂), by up to 3% with a higher cutoff and finer grids (9 centres), and by under 1% when relaxed further (10). In the first two of those tests, weaker couplings changed by up to 11% and 6%. All of those were at the Γ point. For five more centres in smaller cells of InGaZnO₄, In₂O₃ and ZnO, three of them at a mean-value point, the higher cutoff and finer grids changed none by over 4%. In narrower gaps the spin reaches further, and the errors are larger: for Se⁺ in Si, in PBEsol, 512 sites on a mesh changed the nearest Si's coupling by about 20%, and a weaker one by over a factor of two. Each PAW file was tested on a few small radicals or free ions, against all-electron X2C in PySCF in the same functional, with the coupling's operator by our own code. Each isotope below has VASP's error in a for the worst test with s-like spin, and for the worst with pure p or d spin, whose a comes from polarisation alone, where there was such a test. Those errors are percentages of the all-electron HSE06 value, and a positive one lies on the side away from zero. With p or d spin, much of r²SCAN's and PBEsol's difference from HSE06 in a is this error in the core's treatment, so b and the atoms' spins compare the functionals more fairly. The field gradients weren't tested in that way. Quadrupole couplings of B, Zn, Ga, Ge and In may be somewhat off. Searching 61 defects again, with three times the random moves, found a lower state at 7 of their 183 stable charges (4%).", "definitions": "Couplings are for H = S·A·I, with the state's whole spin S, and include the sign of the isotope's magnetic moment. The isotropic part a is the contact term. The axial part b is half of the dipolar principal value of largest size, so an axial tensor has a + 2b along its axis and a − b across it. At g = 2, 28.0 MHz splits a line by 1 mT. Vzz is the electric field gradient's principal value of largest size, and η is |Vxx − Vyy|/|Vzz|. In the methods other than HSE06, b and Vzz are from the principal values whose axes lie nearest to HSE06's. An atom's spin is the net spin, in electrons, of all the space that is nearer to it than to any other atom, so a vacancy's is shared among its neighbours. The parts by angular momentum are those within its PAW sphere, which misses much of a diffuse orbital and can take in some of a neighbour's. Places are in Å from the defect's middle. They and the axes are in the Cartesian frame of the primitive cell below. A small v is a vacancy.", "notes": ["Spin lies in the d shell of Hf. Except in high-spin d⁵ and octahedral d³, the missing orbital term can change its couplings by up to a factor of three, or even their sign.", "The quadrupole coupling of Al may be somewhat too small, through its PAW file."], "structure_in_HSE06": {"in_words": "One Hf lies on a 4-fold site of Al, with 5 N at 2.02 to 2.94 Å.", "atoms_as_element_x_y_z_spin": ["Hf 0.00 0.00 0.00 0.33", "N 1.74 0.83 -0.62 0.03", "N -1.74 0.83 -0.63 0.03", "N 0.00 -0.16 2.09 0.05", "N 0.00 -2.05 -0.53 0.03"]}, "spin_on_all_atoms_by_element": {"HSE06": {"Al": 0.35, "Hf": 0.33, "N": 0.32}, "DD-PBE0": {"Al": 0.35, "Hf": 0.33, "N": 0.32}, "r²SCAN": {"Al": 0.35, "Hf": 0.32, "N": 0.34}, "PBEsol": {"Al": 0.38, "Hf": 0.27, "N": 0.35}, "PBEsol on the mesh": {"Al": 0.37, "Hf": 0.31, "N": 0.33}}, "isotopes": {"¹⁷⁷Hf": {"I": "7/2", "γ/2π_MHz/T": 1.728, "Q_barn": 3.37, "natural_abundance_percent": 18.6, "tests_on_radicals": {"with pure d spin": "none", "with s-like spin": {"all_electron_a_in_HSE06_MHz": 511, "VASP's_error_percent": {"HSE06": 10, "r²SCAN": 10, "PBEsol": 12}}, "VASP's_error_in_b_in_HSE06_percent": -7}}, "²⁷Al": {"I": "5/2", "γ/2π_MHz/T": 11.103, "Q_barn": 0.1466, "natural_abundance_percent": 100.0, "tests_on_radicals": {"with s-like spin": {"all_electron_a_in_HSE06_MHz": 640, "VASP's_error_percent": {"HSE06": -1, "r²SCAN": -5, "PBEsol": 0}}, "with pure p spin": {"all_electron_a_in_HSE06_MHz": -118, "VASP's_error_percent": {"HSE06": 4, "r²SCAN": 11, "PBEsol": -4}}, "VASP's_error_in_b_in_HSE06_percent": 0}}, "¹⁴N": {"I": "1", "γ/2π_MHz/T": 3.078, "Q_barn": 0.02044, "natural_abundance_percent": 99.632, "tests_on_radicals": {"with s-like spin": {"all_electron_a_in_HSE06_MHz": 127, "VASP's_error_percent": {"HSE06": 2, "r²SCAN": 13, "PBEsol": 5}}, "with pure p spin": {"all_electron_a_in_HSE06_MHz": 26.2, "VASP's_error_percent": {"HSE06": 6, "r²SCAN": 67, "PBEsol": 22}}, "VASP's_error_in_b_in_HSE06_percent": 3}}}, "about_the_shells": "No symmetry was imposed on the runs. The approximate point group has those of the crystal's operations that keep the nearby atoms within 0.07 Å (0.2 Å in a flexible network, if its bonds match), and the main spins and their couplings within 15%, in HSE06 or on a mesh if one was run. Spins and tensors are averaged over it, since the supercell and its k-point often have less symmetry than the defect. Where they split like nuclei by more than that, the group found is too low. A shell is the nuclei of one element that lie about as far from the defect's middle and whose principal values match within about 5% of the largest, by symmetry or by chance. Its values are their mean, and its place, neighbours and axis are those of one of them. Only the defect's own atoms, those with the most spin and the most strongly coupled are given, and none that lies nearly as close to the defect's image in the next cell. The values are for one frozen structure, whose spin can be gathered on fewer atoms than ESR finds. A real centre that hops or tunnels between like distortions shows their average, and one on another of the host's sites may differ.", "approximate_point_group": "Cs", "shells": [{"nucleus": "¹⁷⁷Hf", "count": 1, "role": "the defect's own and the one with the most spin in HSE06", "place_Å": "0.00 0.00 0.00", "neighbours": "5 N at 2.02 to 2.94 Å", "spin_on_each_atom": {"HSE06": 0.33, "DD-PBE0": 0.328, "r²SCAN": 0.318, "PBEsol": 0.27, "PBEsol on the mesh": 0.308}, "spin_in_its_sphere_in_HSE06": {"s": 0.004, "p": 0.014, "d": 0.193}, "isotropic_a_MHz": {"HSE06": 116, "DD-PBE0": 116, "r²SCAN": 123, "PBEsol": 113, "PBEsol on the mesh": 101}, "axial_b_MHz": {"HSE06": 25.2, "DD-PBE0": 25.4, "r²SCAN": 24.2, "PBEsol": 20.9, "PBEsol on the mesh": 24.0}, "principal_values_in_HSE06_MHz": [166, 92.5, 89.0], "axis_of_b_in_HSE06": "0.00 0.97 0.25"}, {"nucleus": "²⁷Al", "count": 1, "place_Å": "0.00 -1.96 2.61", "from_the_nearest_atom_with_the_most_spin_Å": 3.26, "neighbours": "4 N at 1.87 to 1.89 Å", "spin_on_each_atom": {"HSE06": 0.01, "DD-PBE0": 0.01, "r²SCAN": 0.01, "PBEsol": 0.011, "PBEsol on the mesh": 0.012}, "spin_in_its_sphere_in_HSE06": {"s": 0.004, "p": 0.004, "d": 0.001}, "isotropic_a_MHz": {"HSE06": 35.1, "DD-PBE0": 35.3, "r²SCAN": 36.1, "PBEsol": 43.1, "PBEsol on the mesh": 37.4}, "axial_b_MHz": {"HSE06": 1.68, "DD-PBE0": 1.69, "r²SCAN": 1.65, "PBEsol": 1.41, "PBEsol on the mesh": 1.89}, "principal_values_in_HSE06_MHz": [38.4, 33.4, 33.4], "axis_of_b_in_HSE06": "0.00 0.99 -0.11", "quadrupole_coupling_eQVzz/h_MHz": {"HSE06": 1.43, "DD-PBE0": 1.43, "r²SCAN": 1.38, "PBEsol": 1.45, "PBEsol on the mesh": 1.49}, "η_in_HSE06": 0.3}, {"nucleus": "¹⁴N", "count": 1, "place_Å": "0.00 3.51 -0.55", "from_the_nearest_atom_with_the_most_spin_Å": 3.55, "neighbours": "4 Al at 1.87 to 1.90 Å", "spin_on_each_atom": {"HSE06": 0.047, "DD-PBE0": 0.047, "r²SCAN": 0.05, "PBEsol": 0.043, "PBEsol on the mesh": 0.042}, "spin_in_its_sphere_in_HSE06": {"s": 0.008, "p": 0.02}, "isotropic_a_MHz": {"r²SCAN": 27.6, "PBEsol": 27.0, "PBEsol on the mesh": 20.2}, "core's_part_of_a_in_HSE06_MHz": -1.12, "axial_b_MHz": {"HSE06": 1.67, "DD-PBE0": 1.68, "r²SCAN": 1.81, "PBEsol": 1.34, "PBEsol on the mesh": 1.44}, "principal_values_in_HSE06_MHz": [27.9, 22.9, 22.8], "axis_of_b_in_HSE06": "0.00 0.88 -0.47", "quadrupole_coupling_eQVzz/h_MHz": {"HSE06": 0.13, "DD-PBE0": 0.14, "r²SCAN": 0.13, "PBEsol": 0.08, "PBEsol on the mesh": 0.07}, "η_in_HSE06": 0.75}, {"nucleus": "²⁷Al", "count": 2, "place_Å": "3.12 3.47 2.58", "from_the_nearest_atom_with_the_most_spin_Å": 5.33, "neighbours": "4 N at 1.87 to 1.90 Å", "spin_on_each_atom": {"HSE06": 0.008, "DD-PBE0": 0.008, "r²SCAN": 0.008, "PBEsol": 0.009, "PBEsol on the mesh": 0.008}, "spin_in_its_sphere_in_HSE06": {"s": 0.003, "p": 0.002, "d": 0.001}, "isotropic_a_MHz": {"PBEsol": 30.9, "PBEsol on the mesh": 24.2}, "axial_b_MHz": {"HSE06": 1.19, "DD-PBE0": 1.2, "r²SCAN": 1.24, "PBEsol": 0.98, "PBEsol on the mesh": 1.19}, "principal_values_in_HSE06_MHz": [26.7, 23.2, 23.1], "axis_of_b_in_HSE06": "0.90 0.42 0.08", "quadrupole_coupling_eQVzz/h_MHz": {"HSE06": 2.24, "DD-PBE0": 2.25, "r²SCAN": 2.19, "PBEsol": 2.07, "PBEsol on the mesh": 2.12}, "η_in_HSE06": 0.61}, {"nucleus": "²⁷Al", "count": 2, "place_Å": "1.51 2.56 0.12", "from_the_nearest_atom_with_the_most_spin_Å": 2.98, "neighbours": "4 N at 1.90 to 1.92 Å", "spin_on_each_atom": {"HSE06": 0.121, "DD-PBE0": 0.121, "r²SCAN": 0.119, "PBEsol": 0.104, "PBEsol on the mesh": 0.113}, "spin_in_its_sphere_in_HSE06": {"s": 0.001, "p": 0.014, "d": 0.013}, "isotropic_a_MHz": {"HSE06": 7.27, "DD-PBE0": 8.01, "r²SCAN": 9.43, "PBEsol": 19.7, "PBEsol on the mesh": 17.6}, "axial_b_MHz": {"HSE06": 7.85, "DD-PBE0": 7.88, "r²SCAN": 7.86, "PBEsol": 6.82, "PBEsol on the mesh": 7.69}, "principal_values_in_HSE06_MHz": [23.0, -0.59, -0.57], "axis_of_b_in_HSE06": "0.77 0.57 -0.27", "quadrupole_coupling_eQVzz/h_MHz": {"HSE06": -1.78, "DD-PBE0": -1.78, "r²SCAN": -1.77, "PBEsol": -1.78, "PBEsol on the mesh": -1.63}, "η_in_HSE06": 0.68}, {"nucleus": "²⁷Al", "count": 1, "place_Å": "0.00 5.27 0.07", "from_the_nearest_atom_with_the_most_spin_Å": 5.27, "neighbours": "4 N at 1.87 to 1.90 Å", "spin_on_each_atom": {"HSE06": 0.007, "DD-PBE0": 0.007, "r²SCAN": 0.008, "PBEsol": 0.008, "PBEsol on the mesh": 0.008}, "spin_in_its_sphere_in_HSE06": {"s": 0.002, "p": 0.002, "d": 0.001}, "isotropic_a_MHz": {"PBEsol": 23.4, "PBEsol on the mesh": 15.3}, "axial_b_MHz": {"HSE06": 0.93, "DD-PBE0": 0.94, "r²SCAN": 1.0, "PBEsol": 0.77, "PBEsol on the mesh": 0.82}, "principal_values_in_HSE06_MHz": [19.2, 16.6, 16.2], "axis_of_b_in_HSE06": "0.00 0.65 0.76", "quadrupole_coupling_eQVzz/h_MHz": {"HSE06": 2.19, "DD-PBE0": 2.19, "r²SCAN": 2.14, "PBEsol": 2.03, "PBEsol on the mesh": 1.97}, "η_in_HSE06": 0.1}, {"nucleus": "¹⁴N", "count": 1, "place_Å": "0.00 -2.05 -0.53", "from_the_nearest_atom_with_the_most_spin_Å": 2.12, "neighbours": "3 Al at 1.87 to 1.90 Å and 1 Hf at 2.12 Å", "spin_on_each_atom": {"HSE06": 0.034, "DD-PBE0": 0.034, "r²SCAN": 0.036, "PBEsol": 0.035, "PBEsol on the mesh": 0.036}, "spin_in_its_sphere_in_HSE06": {"s": 0.005, "p": 0.014}, "isotropic_a_MHz": {"PBEsol": 18.1, "PBEsol on the mesh": 12.0}, "core's_part_of_a_in_HSE06_MHz": -0.86, "axial_b_MHz": {"HSE06": 1.35, "DD-PBE0": 1.36, "r²SCAN": 1.44, "PBEsol": 1.24, "PBEsol on the mesh": 1.38}, "principal_values_in_HSE06_MHz": [17.4, 13.4, 13.3], "axis_of_b_in_HSE06": "0.00 0.99 -0.16", "quadrupole_coupling_eQVzz/h_MHz": {"HSE06": -0.81, "DD-PBE0": -0.81, "r²SCAN": -0.8, "PBEsol": -0.68, "PBEsol on the mesh": -0.74}, "η_in_HSE06": 0.01}, {"nucleus": "¹⁴N", "count": 1, "caution": "Some of these results are doubtful; see the notes after them.", "place_Å": "0.00 -0.16 2.09", "from_the_nearest_atom_with_the_most_spin_Å": 2.1, "neighbours": "3 Al at 1.87 to 1.90 Å and 1 Hf at 2.10 Å", "spin_on_each_atom": {"HSE06": 0.049, "DD-PBE0": 0.049, "r²SCAN": 0.048, "PBEsol": 0.045, "PBEsol on the mesh": 0.051}, "spin_in_its_sphere_in_HSE06": {"s": 0.001, "p": 0.009}, "isotropic_a_MHz": {"HSE06": 4.53, "DD-PBE0": 4.6, "r²SCAN": 6.54, "PBEsol": 7.09, "PBEsol on the mesh": 3.27}, "core's_part_of_a_in_HSE06_MHz": -0.69, "axial_b_MHz": {"HSE06": 1.32, "DD-PBE0": 1.33, "r²SCAN": 1.34, "PBEsol": 1.12, "PBEsol on the mesh": 1.32}, "principal_values_in_HSE06_MHz": [7.18, 3.32, 3.09], "axis_of_b_in_HSE06": "0.00 0.99 -0.16", "quadrupole_coupling_eQVzz/h_MHz": {"HSE06": -0.62, "DD-PBE0": -0.62, "r²SCAN": -0.61, "PBEsol": -0.59, "PBEsol on the mesh": -0.61}, "η_in_HSE06": 0.79, "notes_on_the_results": {"caution": ["Between the one k-point and the mesh, PBEsol differs by over a third in this shell's largest hyperfine coupling, so every method is rough there."]}}], "agreement_between_methods": {"about": "Each is against HSE06. The overlap is 1 − Σ|s − s′|/Σ(|s| + |s′|) over all atoms, and is 1 where their spins are the same. The counts and the mean are over the shells above that have a principal value of 5 MHz or more in HSE06, and the mean is of the changes' sizes, in the principal value whose axis lies nearest to that of HSE06's largest. DD-PBE0 has nearly HSE06's share of exact exchange in this host, so their agreement is little test.", "DD-PBE0": {"overlap_of_the_atoms'_spins": 1.0, "shells_with_the_same_sign_of_a": "8 of 8", "same_strongest_shell": true, "mean_change_in_the_largest_principal_value_percent": 1}, "r²SCAN": {"overlap_of_the_atoms'_spins": 0.98, "shells_with_the_same_sign_of_a": "8 of 8", "same_strongest_shell": true, "mean_change_in_the_largest_principal_value_percent": 11}, "PBEsol": {"overlap_of_the_atoms'_spins": 0.88, "shells_with_the_same_sign_of_a": "8 of 8", "same_strongest_shell": true, "mean_change_in_the_largest_principal_value_percent": 22}}, "host_crystal": {"space_group": "P6_3mc", "primitive_cell_Å": ["3.1071 0.0000 0.0000", "-1.5536 2.6908 0.0000", "0.0000 0.0000 4.9789"], "supercell_matrix": [[-4, 0, 0], [1, -2, 2], [2, 5, 0]], "nearest_image_Å": 12.4}, "run_times": ["a rough start in PBEsol or PBEsol+U, an HSE06 relaxation, and the couplings in HSE06 and then in the three other methods, and in PBEsol on a mesh, in VASP (160 atoms): 4,519 s on 16 vCPUs (AMD EPYC)."]}